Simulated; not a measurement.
{"formula": "La8Ir3PdTe4", "space_group": "R-3m", "property": "Bader charges", "method": {"name": "r²SCAN+rVV10, with Bader's analysis of the density", "program": "our DFT code", "known_error": "In our tests on over 100 crystals, our DFT code's and VASP's mean charges of an element differed by 0.01 e in the median, and by about 0.3 e at most, in perchlorates, where our DFT code's match a calculation with all the electrons."}, "notes": ["A Bader charge is not an oxidation state: in a salt it's usually smaller, and in an alloy it also counts how the atoms share the space.", "Our own script averages the atoms' charges, and gives any maximum of the density on a bond between two like atoms of a non-metal or metalloid to those atoms.", "Electrons between the atoms, as in an electride, count as an atom's unless the density has a maximum there.", "The values leave out spin–orbit coupling."], "structure": {"cell": {"a": 8.565, "c": 22.81}, "sites": [["La", "6c", 0, 0, 0.2366], ["La", "18h", 0.1618, 0.8382, 0.0963], ["Ir", "9d", 0.5, 0, 0.5], ["Pd", "3b", 0, 0, 0.5], ["Te", "3a", 0, 0, 0], ["Te", "9e", 0.5, 0, 0]], "relaxed_in": "r²SCAN+rVV10", "starting_structure": "a calculated one from the Alexandria database"}, "values": {"mean_charges_e": {"La": 1.51, "Ir": -1.87, "Pd": -1.47, "Te": -1.26}, "mean_basin_volumes_Å3": {"La": 23.1, "Ir": 33.5, "Pd": 32.1, "Te": 41.4}}, "ground_state": {"method": "r²SCAN+rVV10", "program": "our DFT code", "energy_above_hull_meV_per_atom": 39, "magnetic_order": "none"}, "run_times": {"this_property": ["Our DFT code, r²SCAN+rVV10 single point with Bader charges (16 atoms, 448 k-points): 50 s on 16 vCPUs (Intel Xeon)."]}}